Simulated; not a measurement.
{"formula": "RhV3S6", "space_group": "P-1", "property": "relaxed structure and formation energy", "method": {"name": "r²SCAN", "program": "dft", "known_error": "On magnetic metals in our tests, it missed measured formation enthalpies by 0.08 eV per atom and volumes by 2% on average. Its competing phases and elements may have used one too. Put on one zero, their energies agreed within 0.13 meV per atom in nine of ten, but about one magnetic run in fifty ended in another state."}, "notes": ["A learned potential took the relaxation's first steps, and DFT finished it. No distortion of lower symmetry was looked for, except any that an order of spins or orbitals brings, so the crystal may be unstable against one.", "The hull is built from a list of measured and predicted phases of these elements, in the same method. Most of those were relaxed by a learned potential and then loosely by DFT, which in a few left the potential's cell as it was.", "In our tests the cohesive energies of 22 transition metals missed by 0.4 eV per atom on average, and a compound carries its elements' errors in proportion.", "A label such as V1 counts that element's sites, in the structure's order.", "Through its 6 S, Rh shares faces with 2 V, and corners with 12 V. Through its 6 S, V1 shares edges with 6 V, and corners with 6 Rh. Through its 6 S, V2 shares a face with 1 Rh, edges with 6 V, and corners with 3 Rh.", "The formation energy is relative to fcc Rh, bcc V and orthorhombic S₈.", "Our list of phases has no other structure of this formula, so none was compared.", "r²SCAN can give a metal moments that are too large, or that the real one lacks, and can choose the wrong order."], "caution": "Some of these results are doubtful; see the notes after them.", "structure": {"cell": {"a": 5.844, "b": 5.91, "c": 6.522, "alpha": 90.22, "beta": 116.41, "gamma": 120.05}, "sites": [["Rh", "1a", 0, 0, 0], ["V", "1g", 0, 0.5, 0.5], ["V", "2i", 0.3513, 0.1745, 0.5157], ["S", "2i", 0.1584, 0.9132, 0.7462], ["S", "2i", 0.1577, 0.7457, 0.2449], ["S", "2i", 0.4986, 0.5899, 0.7507]], "relaxed_in": "r²SCAN", "before_relaxation": {"source": "a calculated one from the Alexandria database", "space_group": "P-1", "cell": {"a": 5.689, "b": 5.711, "c": 6.578, "alpha": 90.53, "beta": 114.53, "gamma": 119.61}, "sites": [["Rh", "1a", 0, 0, 0], ["V", "1g", 0, 0.5, 0.5], ["V", "2i", 0.3712, 0.1932, 0.5086], ["S", "2i", 0.1521, 0.9138, 0.7337], ["S", "2i", 0.1635, 0.745, 0.247], ["S", "2i", 0.4928, 0.5782, 0.7567]]}}, "values": {"formation_energy_eV_per_atom": -1.044, "energy_above_hull_meV_per_atom": 40, "cohesive_energy_eV_per_atom": 4.76, "band_gap_eV": 0.0, "states_at_fermi_level_per_eV_per_atom": 0.06, "unenhanced_sommerfeld_coefficient_mJ_per_K2_per_mol_of_atoms": 0.14, "density_g_per_cm3": 4.45, "volume_Å3_per_atom": 16.7, "magnetic_order": "antiferromagnetic", "kind_of_order_is_decided_in_this_method": true, "net_moment_μB_per_formula_unit": 0.0, "dimensions_of_bonding": 3, "is_polar": false, "nearest_neighbours_Å": {"V–S": 2.36, "Rh–S": 2.39}, "neighbours": {"Rh": "6 S (4 at 2.39 and 2 at 2.40 Å) and 2 V at 2.88 Å [RhS₆ octahedron]", "V1": "6 S (2 at 2.38 and 4 at 2.40 Å) [VS₆ octahedron]", "V2": "6 S at 2.36 to 2.48 Å and 1 Rh at 2.88 Å [VS₆ octahedron, angles 86 to 93°]", "S1": "1 Rh at 2.39 Å and 3 V (1 at 2.39, 1 at 2.40 and 1 at 2.45 Å)", "S2": "3 V (1 at 2.36, 1 at 2.40 and 1 at 2.48 Å) and 1 Rh at 2.40 Å", "S3": "3 V (1 at 2.38, 1 at 2.41 and 1 at 2.42 Å) and 1 Rh at 2.39 Å"}, "shortest_distances_of_other_pairs_Å": {"V–V": 3.34}, "lowest_mixture_of_other_formulas": [{"formula": "V5S8", "space_group": "C2/m", "share_of_atoms": 0.487, "formation_energy_eV_per_atom": -1.2, "structure_is_from": "the Materials Project"}, {"formula": "V3S4", "space_group": "C2/m", "share_of_atoms": 0.263, "formation_energy_eV_per_atom": -1.304, "structure_is_from": "the Materials Project"}, {"formula": "Rh2S3", "space_group": "Pbcn", "share_of_atoms": 0.25, "formation_energy_eV_per_atom": -0.626, "structure_is_from": "the Materials Project"}], "energy_above_that_mixture_meV_per_atom": 40}, "notes_on_the_results": {"notes": ["The states at the Fermi level are averaged over about 0.1 eV. Its bands overlap so little that this average may be what gives it most of them, so they and the Sommerfeld coefficient are only rough.", "Any gap is under 0.05 eV, as the valence and conduction bands touch or nearly do.", "Its bands, in r²SCAN, touch or overlap only slightly, and that functional can close a real gap."]}, "run_times": {"relaxation_and_ground_state": ["The learned potential PET-OMat, first guess at the structure, which DFT may not use (10 atoms): 9 s on 4 vCPUs (AMD EPYC).", "r²SCAN single point (10 atoms, 60 k-points, spin-polarised): 17 s on 4 vCPUs (AMD EPYC).", "r²SCAN single point, 47 runs: from 12 s (10 atoms, 294 k-points, light settings) to 82 s (20 atoms, 352 k-points, spin-polarised) on 16 vCPUs, summing to 22 min.", "r²SCAN relaxation, 10 runs (spin-polarised): from 44 s (10 atoms, 294 k-points, 8 steps) to 1.8 min (20 atoms, 140 k-points, 8 steps) on 16 vCPUs (AMD EPYC), summing to 11 min.", "r²SCAN single point (20 atoms, 162 k-points, spin-polarised, light settings): 3.8 min on 16 vCPUs (AMD EPYC).", "r²SCAN single point with band energies, 2 runs (20 atoms, 352 k-points, spin-polarised): 57 s (bands at 29 k-points) and 1.8 min (bands at 380 k-points) on 16 vCPUs (AMD EPYC).", "Together these used 10 vCPU-hours."]}}